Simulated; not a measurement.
{"formula": "Cs3NbH8", "space_group": "Cm", "property": "relaxed structure and formation energy", "method": {"name": "r²SCAN", "program": "dft", "known_error": "On compounds other than oxides and halides in our tests, it missed measured formation enthalpies by 0.06 eV per atom and volumes by 1.6% on average. Its competing phases and elements may have used any of our builds. Put on one zero, their energies agreed within 0.13 meV per atom in nine of ten, but about one magnetic run in fifty ended in another state."}, "notes": ["A learned potential took the relaxation's first steps, and DFT finished it. No distortion of lower symmetry was looked for, except any that an order of spins or orbitals brings, so the crystal may be unstable against one.", "The hull is built from a list of measured and predicted phases of these elements, in the same method. Most of those were relaxed by a learned potential and then loosely by DFT, which in a few left the potential's cell as it was.", "In our tests the cohesive energies of 22 transition metals missed by 0.4 eV per atom on average, and a compound carries its elements' errors in proportion.", "The formation energy leaves out zero-point energy, which matters with so much hydrogen.", "A label such as Cs1 counts that element's sites, in the structure's order.", "The formation energy is relative to bcc Cs, bcc Nb and H₂ molecules.", "Our list of phases has no other structure of this formula, so none was compared.", "The gap in r²SCAN is typically 20 to 30% too narrow, by our tests."], "values": {"formation_energy_eV_per_atom": -0.252, "energy_above_hull_meV_per_atom": 0, "cohesive_energy_eV_per_atom": 2.52, "band_gap_eV": 2.8, "gap_is_direct": true, "least_direct_gap_eV": 2.8, "density_g_per_cm3": 3.75, "volume_Å3_per_atom": 18.42, "magnetic_order": "none", "dimensions_of_bonding": 3, "is_polar": true, "nearest_neighbours_Å": {"Nb–H": 1.82, "Cs–H": 2.94}, "neighbours": {"Cs1": "8 H at 3.10 to 3.21 Å", "Cs2": "9 H at 2.94 to 3.49 Å", "Nb": "8 H at 1.82 to 1.92 Å", "H1, H2, H3, H4 and H5": "1 Nb at 1.82 to 1.92 Å and 3 Cs at 2.94 to 3.21 Å", "H6": "1 Nb at 1.89 Å and 4 Cs at 2.98 to 3.49 Å"}, "lowest_mixture_of_other_formulas": [{"formula": "CsH", "space_group": "Fm-3m", "share_of_atoms": 0.5, "formation_energy_eV_per_atom": -0.26, "structure_is_from": "the Materials Project"}, {"formula": "NbH2", "space_group": "Fm-3m", "share_of_atoms": 0.25, "formation_energy_eV_per_atom": -0.27, "structure_is_from": "the Materials Project"}, {"formula": "H2", "share_of_atoms": 0.25}], "energy_above_that_mixture_meV_per_atom": -55}, "structure": {"cell": {"a": 8.986, "b": 9.869, "c": 6.617, "beta": 131.13}, "sites": [["Cs", "2a", 0, 0, 0], ["Cs", "4b", -0.0032, 0.2508, 0.4949], ["Nb", "2a", 0.4993, 0, 0.9987], ["H", "2a", 0.2322, 0, 0.7935], ["H", "2a", 0.3774, 0, 0.632], ["H", "2a", 0.4228, 0, 0.1973], ["H", "2a", 0.7325, 0, 0.3721], ["H", "4b", 0.1698, 0.3983, -0.0006], ["H", "4b", 0.4209, 0.1841, 0.9396]], "relaxed_in": "r²SCAN", "before_relaxation": {"source": "a guess, made by putting other elements into another crystal's structure, and relaxing or resizing it with learned potentials", "space_group": "Cm", "cell": {"a": 8.97, "b": 9.723, "c": 6.674, "beta": 130.97}, "sites": [["Cs", "2a", 0, 0, 0], ["Cs", "4b", 0.0022, 0.2505, 0.505], ["Nb", "2a", 0.5058, 0, 0.9995], ["H", "2a", 0.2331, 0, 0.7753], ["H", "2a", 0.4009, 0, 0.6452], ["H", "2a", 0.414, 0, 0.1859], ["H", "2a", 0.74, 0, 0.3816], ["H", "4b", 0.177, 0.3909, 0.0039], ["H", "4b", 0.4089, 0.1745, 0.8644]]}}, "notes_on_the_results": {"notes": ["No moments survive from a start with parallel spins.", "The band gap is direct, at the zone-boundary point k = (1, 0, −0.5). Here k is in the reciprocal axes of the conventional cell."]}, "run_times": {"relaxation_and_ground_state": ["The learned potential PET-MAD, first guess at the structure, which DFT may not use (12 atoms): 10 s on 4 vCPUs (Intel Xeon).", "r²SCAN single point, 2 runs (12 atoms): 25 s (48 k-points, spin-polarised) and 37 s (192 k-points) on 4 vCPUs (Intel Xeon).", "r²SCAN relaxation (12 atoms, 48 k-points, 7 steps): 23 s on 4 vCPUs (Intel Xeon).", "r²SCAN single point with band energies (12 atoms, 48 k-points, bands at 96 k-points): 9 s on 16 vCPUs (Intel Xeon).", "r²SCAN single point with band energies, 2 runs (12 atoms, 48 k-points): 14 s (bands at 26 k-points) and 17 s (bands at 30 k-points) on 4 vCPUs (Intel Xeon).", "Together these used 11 vCPU-minutes."]}}